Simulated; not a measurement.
{"material": "amorphous Ta₅₄Si₃₀Al₈La₈ oxide", "nominal_atomic_percent": {"Al": 2.51, "La": 2.51, "O": 68.65, "Si": 9.4, "Ta": 16.93}, "how_its_cells_were_made": "The learned potential PET-MAD-S 1.6 cooled 6 melts of about 100 atoms (starting temperature 3800 to 4500 K) at 85 to 99 K/ps, with its pressure corrected to DFT's, to 45% of their starting temperature, and then to 300 K in a few ps. VASP, in r²SCAN+rVV10 without spin, then relaxed each glass's atoms and volume at 0 K. Springs kept the hot anions from pairing. So fast a quench leaves more disorder than a real glass has, and the composition may really crystallise or unmix.", "cell": "Number 2 of 5. One cell's values scatter about the glass's.", "atoms_in_the_cell": {"Al": 2, "La": 3, "O": 68, "Si": 9, "Ta": 17}, "structure": {"method": "A learned potential's quench, last relaxed in r²SCAN+rVV10 by our DFT code.", "cubic_cell_side_angstrom": 11.308, "positions_angstrom": {"Al": [[2.56, 5.27, 10.56], [4.42, 8.9, 6.26]], "La": [[9.6, 7.16, 6.06], [1.54, 2.56, 7.27], [9.18, 8.59, 1.2]], "O": [[10.34, 9.4, 7.78], [8.0, 7.49, 4.22], [1.3, 2.3, 2.18], [6.75, 5.19, 9.7], [9.25, 5.1, 4.49], [3.14, 2.43, 0.31], [11.1, 3.9, 9.22], [9.38, 0.42, 9.17], [2.65, 8.92, 7.11], [1.45, 5.0, 2.76], [9.17, 5.29, 7.82], [5.02, 10.1, 7.47], [3.94, 8.96, 9.67], [6.74, 4.95, 3.93], [6.24, 1.36, 7.3], [3.91, 0.64, 3.63], [2.76, 3.9, 9.42], [7.86, 3.15, 9.07], [7.26, 6.24, 6.53], [1.08, 4.37, 0.13], [0.23, 9.39, 5.38], [8.71, 0.67, 6.51], [11.17, 9.03, 2.18], [8.29, 9.3, 6.22], [10.17, 6.15, 2.05], [3.2, 3.82, 5.98], [5.33, 0.13, 9.67], [1.16, 8.67, 8.9], [10.69, 2.25, 11.2], [11.12, 6.54, 8.39], [5.92, 8.47, 5.22], [10.94, 0.73, 3.53], [5.11, 2.75, 9.89], [4.5, 7.41, 7.36], [1.68, 6.76, 10.16], [5.42, 4.61, 7.51], [0.14, 4.36, 6.76], [0.97, 0.18, 7.35], [7.65, 1.91, 0.12], [6.81, 9.22, 2.59], [8.11, 2.59, 4.1], [9.38, 10.91, 0.62], [9.25, 9.86, 3.75], [10.46, 7.89, 10.67], [7.69, 3.38, 6.49], [0.11, 6.61, 4.77], [3.67, 9.65, 4.9], [9.67, 4.67, 11.2], [4.1, 6.3, 9.94], [1.83, 10.43, 3.29], [4.19, 9.7, 2.27], [3.58, 1.22, 6.44], [6.0, 9.85, 0.28], [7.45, 9.87, 8.79], [1.66, 1.98, 4.8], [6.84, 11.27, 4.73], [2.47, 6.01, 7.69], [5.27, 7.5, 1.24], [10.95, 3.38, 3.88], [8.49, 4.18, 2.11], [3.14, 1.43, 8.98], [3.46, 5.11, 0.76], [6.08, 4.54, 0.63], [5.56, 2.4, 5.02], [3.71, 3.4, 3.17], [7.89, 6.51, 0.76], [6.36, 7.75, 10.08], [4.55, 6.15, 5.06]], "Si": [[3.42, 10.39, 3.54], [0.26, 7.48, 9.67], [0.55, 2.08, 3.59], [5.51, 9.07, 1.63], [8.98, 5.41, 1.18], [3.48, 2.59, 10.07], [8.16, 4.16, 3.71], [10.75, 4.97, 8.04], [11.0, 3.81, 10.85]], "Ta": [[7.51, 9.55, 4.41], [8.8, 10.52, 7.68], [0.87, 9.73, 7.14], [5.68, 6.31, 11.09], [5.76, 9.59, 9.72], [3.0, 7.65, 8.69], [11.09, 5.3, 3.56], [4.69, 0.61, 7.9], [6.46, 6.56, 4.91], [7.26, 1.71, 5.57], [2.56, 3.73, 1.73], [3.73, 2.19, 4.66], [6.69, 3.36, 10.61], [11.29, 10.16, 3.59], [7.37, 4.57, 7.85], [9.25, 1.05, 10.91], [3.96, 5.4, 6.68]]}}, "density": {"method": "The volume that VASP's r²SCAN+rVV10 gave after the learned potential's quench.", "known_error": "It was 4% from the measured density (root mean square) in 45 oxide glasses and dense films.", "g_per_cm3": 5.61}, "thermal_conductivity": {"method": "Calculated by the harmonic theory of Allen and Feldman, in r²SCAN+rVV10 without spin, by our plane-wave PAW DFT code. That relaxed the cell's atoms again at its volume, to 0.003 eV/Å, and found its force constants by perturbation theory, at 500 eV and Γ. They were interpolated to 4×4×4 wavevectors, with the long-ranged forces of the Born charges. A mode's diffusivity sums its couplings to the others by the heat flux, and we gave that sum's delta function a Gaussian's standard deviation of 1.2 meV, which is four spacings of the lower half of the modes. The modes have Bose–Einstein statistics, and the structure is frozen at every temperature. Anharmonicity, the long free paths of sound waves, any electrons' heat and a film's interfaces are left out.", "known_error": "It usually reads low, and it failed its check on films. For about 55 bulk oxide glasses at room temperature, it gave a median 0.8 of the measured value, and 0.65 to 1.1 for eight in ten. About a quarter of those were measured as diffusivities, which we multiplied by our own heat capacities. For 19 oxide and nitride films the median was 0.8 too, but that range was 0.5 to 1.6, and it predicted the changes between one laboratory's films no better than assuming none. In–Zn and In–Ga–Zn oxides read 0.45 to 0.75, and no oxide of Hf or Zr could be checked. Other temperatures are nearly unchecked, and the cold values can be much lower still, as Si₃N₄'s was at 100 K.", "at_300_k_w_per_m_k": 0.582, "along_x_y_and_z_at_300_k_w_per_m_k": [0.603, 0.585, 0.557], "by_temperature_w_per_m_k": {"100 K": 0.31, "150 K": 0.411, "200 K": 0.484, "250 K": 0.539, "300 K": 0.582, "400 K": 0.64, "500 K": 0.675, "600 K": 0.698}}, "dielectric_response": {"method": "Perturbation theory in r²SCAN+rVV10 by our DFT code, on a shifted 2×2×2 mesh, with the ions' part from the harmonic modes at Γ. One soft mode can dominate that part in a cell.", "known_error": "These weren't themselves checked against measurements. In 356 oxide cells both constants were a median 2% above those of a method in VASP, whose static constant erred by about 25% against measured oxides. That one was 1.6 to 1.8 times too high for five of nine films with much La or Zr, and only 0.4 to 0.6 of the four highest measured constants, those of Nb₂O₅, SrTa₂O₆, LaLuO₃ and a bismuth borate.", "electronic_dielectric_constant": 3.41, "static_dielectric_constant": 12.9, "mean_born_charges_e": {"Al": 3.0, "La": 4.23, "O": -2.17, "Si": 3.67, "Ta": 5.66}}, "notes_on_the_results": {"remarks": ["One melt gave no relaxation. The relaxation stalled."]}, "run_times": ["r²SCAN+rVV10 relaxation, perturbation theory with a field and Allen–Feldman sums in our DFT code (99 atoms): 579 s on 16 vCPUs (AMD EPYC)."]}